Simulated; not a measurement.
{"formula": "Hf2Zn2Sn", "space_group": "Cmmm", "property": "electric field gradients and quadrupole couplings", "method": {"name": "r²SCAN", "program": "dft", "known_error": "In our tests on 74 crystals, 83 quadrupole couplings of various elements lay typically 10% from the measured ones, and within 25% four times in five, though small ones can be far off."}, "notes": ["The gradients are for atoms at rest. Vzz is the tensor's principal value of largest size. A coupling is the size of eQVzz/h, for the isotope's tabulated quadrupole moment Q (Stone, IAEA, INDC(NDS)-0833, 2021).", "Spin–orbit coupling is left out, which can move the gradients at and beside Hf and Sn. In our tests it moved some heavy elements' by next to nothing, and Bi's in Bi₂Se₃ by over half."], "caution": "Some of these results are doubtful; see the notes after them.", "values": {"sites": {"Hf": {"Vzz_1e21_V_per_m2": -15.9, "asymmetry": 0.67, "isotope": "177Hf", "quadrupole_coupling_size_MHz": 1295, "highest_NQR_line_MHz": 264}, "Zn": {"Vzz_1e21_V_per_m2": -3.34, "asymmetry": 0.11, "Vzz_axis": "along a", "isotope": "67Zn", "quadrupole_coupling_size_MHz": 9.86, "highest_NQR_line_MHz": 2.95}, "Sn": {"Vzz_1e21_V_per_m2": -11.7, "asymmetry": 0.98}}}, "structure": {"cell": {"a": 4.272, "b": 13.366, "c": 3.212}, "sites": [["Hf", "4i", 0, 0.1213, 0], ["Zn", "4j", 0, 0.2966, 0.5], ["Sn", "2c", 0.5, 0, 0.5]], "relaxed_in": "r²SCAN", "starting_structure": "a calculated one from the Alexandria database"}, "ground_state": {"method": "r²SCAN", "program": "dft", "energy_above_hull_meV_per_atom": 55, "magnetic_order": "none"}, "notes_on_the_results": {"notes": ["At Hf and Sn, a coarser mesh of k-points may change the gradient by up to a quarter, or by 0.04 × 10²¹ V/m² where it is small.", "Where the asymmetry is near 1, Vzz's sign and axis say little."]}, "run_times": {"this_property": ["r²SCAN single point with electric field gradients (5 atoms, 4,160 k-points): 18 s on 16 vCPUs (AMD EPYC).", "r²SCAN single point with electric field gradients (5 atoms, 1,950 k-points): 30 s on 4 vCPUs (AMD EPYC).", "Together these used 6.8 vCPU-minutes."]}}